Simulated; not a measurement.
{"formula": "Li2In2SiSe6", "space_group": "Cc", "property": "the gap in a hybrid that is tuned to an exact condition in this crystal", "method": {"name": "an optimally tuned hybrid, starting from the crystal as relaxed in r²SCAN+rVV10", "program": "Our DFT code; Quantum ESPRESSO 7.5 and the patched development version 8.0dev_s227 for the tuning; Wannier90 4.0.3", "run_in": "an optimally tuned hybrid with spin–orbit coupling", "in_general": "It is a PBE-based variant of Wing et al.'s hybrid (arXiv:2012.03278). Exact exchange has a share 1/ε∞ at long range. At short range it is tuned until removing an electron from a valence Wannier function costs its level's depth. Elements beyond Ni bring spin–orbit coupling. On 16 simple solids' measured cells, ours missed measured gaps by 0.13 eV on average, 0.4 at worst, allowing for omitted zero-point motion. Quantum ESPRESSO gives the energies, Wannier90 the function, pydefect the images' term and our DFT code the bands. Our own scripts find the share and the function's level and spread, and take spin–orbit coupling and off-mesh edges from a simpler hybrid.", "caveats": ["With r²SCAN's permittivity in place of a hybrid's, this version's gaps lay 0.1 eV under the published method's on average in 16 solids, and 0.3 eV under at most."]}, "notes": ["The crystal as relaxed in r²SCAN+rVV10 was calculated, with no atom moved, in a hybrid based on PBE whose share of exact exchange changes smoothly with the distance between electrons, from one value to another, and is half-way at 1.3 Å. That distance, set by a range parameter of 0.2 per bohr, is held fixed. Quantum ESPRESSO and Wannier90 tuned the share, and our DFT code gave the bands."], "values": {"band_gap_by_the_optimally_tuned_hybrid_in_eV": 3.03, "excess_of_the_least_direct_gap_over_the_band_gap_by_the_optimally_tuned_hybrid_in_eV": 0, "tuned_share_of_exact_exchange_at_short_range_in_%": 35.6, "spread_of_the_Wannier_function_that_it's_tuned_on_in_Å²": 2.32}, "structure": {"cell": {"a": 12.67, "b": 7.368, "c": 12.614, "beta": 109.92}, "sites": [["Li", "4a", 0, 0.1016, 0], ["Li", "4a", 0.2102, 0.3007, 0.6654], ["In", "4a", 0.0222, 0.4035, 0.3127], ["In", "4a", 0.3441, 0.0674, 0.0095], ["Si", "4a", 0.2749, 0.2328, 0.2516], ["Se", "4a", 0.0178, 0.2544, 0.4978], ["Se", "4a", 0.1979, 0.2638, 0.0627], ["Se", "4a", 0.2044, 0.0191, 0.8029], ["Se", "4a", 0.2305, 0.4795, 0.335], ["Se", "4a", 0.3959, 0.2364, 0.6222], ["Se", "4a", 0.4635, 0.2485, 0.3021]], "relaxed_in": "r²SCAN+rVV10", "starting_structure": "a measured one from the Crystallography Open Database"}, "notes_on_the_results": {"notes": ["At long range the share is 17.7%, the inverse of the electronic permittivity, which by perturbation theory in r²SCAN is 5.66, the mean of the principal values 5.24, 5.68 and 6.05.", "The share at short range was tuned on a Wannier function of the topmost isolated valence bands (15 per formula unit). Of the functions nearest to Se, which make up 90% of the levels near the valence top, it had the highest mean level in a first trial. Its centre is at Se, and its spread is 2.32 Å².", "In exact theory, taking an electron out of the highest filled level costs just that level's depth. A solid's bands are too spread out to show whether a hybrid obeys this, so it is asked of the function. In a cell of 66 atoms, with 0.31 eV added for the hole's periodic images, taking the electron out cost 0.17 eV more than the depth at a share of 27%, and 0.01 eV more than the depth at a share of 35%. A straight line through those gives the tuned share, 35.6%. An error of a tenth in the images' term would move that by 1.6 points.", "Band gap in the tuned hybrid, with spin–orbit coupling: 3.03 eV, direct, at Γ. Without the coupling the band gap is 3.09 eV. The change that the coupling makes was found on a coarser k-mesh."]}, "run_times": {"this_calculation": ["Our DFT code, r²SCAN DFPT permittivity and Born charges with their ground state (22 atoms, 30 k-points, further k-points of its own for the field's response): 79 s on 16 vCPUs (AMD EPYC).", "pydefect, image-charge correction: 2 s on 4 vCPUs (AMD EPYC).", "Our DFT code, PBE-based global hybrid single point with band energies (22 atoms, 24 k-points, bands at 2 k-points): 2.3 min on 32 vCPUs (AMD EPYC).", "Our DFT code, PBE-based global hybrid single point with band energies (22 atoms, 9 k-points, bands at 5 k-points): 4.5 min on 16 vCPUs (Intel Xeon).", "Our DFT code, range-separated hybrid single point (22 atoms, 24 k-points): 2.3 min on 32 vCPUs (AMD EPYC).", "Our DFT code, range-separated hybrid single point (22 atoms, 9 k-points): 1.9 min on 16 vCPUs (Intel Xeon).", "Our DFT code, r²SCAN+SOC single point with band energies (22 atoms, 15 k-points, with a search for the band edges over many further k-points): 68 s on 16 vCPUs (Intel Xeon).", "Our DFT code, PBE-based global hybrid+SOC single point with band energies (22 atoms, 9 k-points, bands at 1 k-point): 11 min on 32 vCPUs (AMD EPYC)."]}}